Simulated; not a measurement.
{"formula": "LaAuAl", "space_group": "Pnma", "property": "Bader charges", "method": {"name": "r²SCAN, with Bader's analysis of the density", "program": "our DFT code", "known_error": "In our tests on over 100 crystals, our DFT code's and VASP's mean charges of an element differed by 0.01 e in the median, and by about 0.3 e at most, in perchlorates, where our DFT code's match a calculation with all the electrons."}, "notes": ["A Bader charge is not an oxidation state: in a salt it's usually smaller, and in an alloy it also counts how the atoms share the space.", "Our own script averages the atoms' charges, and gives any maximum of the density on a bond between two like atoms of a non-metal or metalloid to those atoms.", "Electrons between the atoms, as in an electride, count as an atom's unless the density has a maximum there.", "The values leave out spin–orbit coupling.", "The remaining notes are on the crystal's structure and ground state.", "A real form can lie above another if it is made at high pressure or temperature. DFT can also misrank two forms, as r²SCAN puts rutile above anatase, and hcp Co above bcc."], "values": {"mean_charges_e": {"La": 1.44, "Au": -2.34, "Al": 0.91}, "mean_basin_volumes_Å3": {"La": 22.9, "Au": 32.8, "Al": 13.9}}, "structure": {"cell": {"a": 7.728, "b": 4.668, "c": 7.704}, "sites": [["La", "4c", 0.0134, 0.25, 0.1904], ["Au", "4c", 0.3063, 0.25, 0.9079], ["Al", "4c", 0.1705, 0.25, 0.583]], "relaxed_in": "r²SCAN", "starting_structure": "a calculated one from the Materials Project"}, "ground_state": {"method": "r²SCAN", "program": "our DFT code", "energy_above_hull_meV_per_atom": 23, "magnetic_order": "none"}, "notes_on_the_results": {"notes": ["The remaining notes are on the crystal's structure and ground state.", "The crystal lies 23 meV per atom above another structure of this formula, one from OQMD in space group Imm2."]}, "run_times": {"this_property": ["Our DFT code, r²SCAN single point with Bader charges (12 atoms, 320 k-points): 13 s on 16 vCPUs (AMD EPYC)."]}}